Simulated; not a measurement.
{"formula": "Y2Al2Ge2C", "space_group": "I4/mmm", "property": "orbital make-up of the electronic states", "method": {"name": "r²SCAN, with Löwdin's projections of the states", "program": "our DFT code", "known_error": "In our tests on 61 crystals, our DFT code and VASP agreed within 0.05 eV on a centre and 1 point on a share nine times in ten, but another choice of orbitals often changes a share by 10 to 60% of itself, and typically moves a centre by 0.1 eV, or by 0.3 for an early metal's d and 0.7 for a metal's p."}, "notes": ["Our DFT code projects the states on free atoms' orbitals, made orthogonal by Löwdin's method, and our own script averages over energy, so counts and shares are approximate.", "A shell's centre is the mean energy of the middle 80% of its filled states, over all its element's atoms, and its marks are the means around their 10% and 90% points. Its count includes its share of the bonds, so a formally empty shell has one too.", "Energies are from the Fermi level, and states are counted down to −17 eV. A shell may have gaps between its marks, so its centre is a mean and needn't be a level. Weight in a distant band can pull a mark far out, and the centre too.", "Densities of states are of both spins, and are converged to about 5%, except beside narrow peaks and in dips. Those at the Fermi level are averaged over about 0.1 eV, so beside a steep edge they take in its tail.", "The rest of the states lies in shells that aren't named, such as most elements' outer s, or in no orbital, as between the atoms. Most metals' empty p shells aren't projected on, so their neighbours' counts and shares take in part of that weight.", "The d shell of Y is wide enough to take in part of the neighbours' states, so its weight in the filled states and at the Fermi level can be too high."], "values": {"filled_shells": {"Y 4d": {"electrons_per_atom": 2.1, "centre_eV": -3.0, "lower_mark_eV": -8.4, "upper_mark_eV": -1.0}, "Al 3p": {"electrons_per_atom": 1.7, "centre_eV": null, "lower_mark_eV": null, "upper_mark_eV": -2.1}, "Ge 4s": {"electrons_per_atom": 1.3, "centre_eV": -8.57, "lower_mark_eV": -9.9, "upper_mark_eV": -4.9}, "Ge 4p": {"electrons_per_atom": 3.2, "centre_eV": -2.44, "lower_mark_eV": -5.1, "upper_mark_eV": -0.9}, "C 2p": {"electrons_per_atom": 3.7, "centre_eV": -3.95, "lower_mark_eV": -7.0, "upper_mark_eV": -1.2}}, "states_at_the_fermi_level_per_eV_per_atom": 0.11, "mean_states_per_eV_per_atom_in_ranges_from_the_fermi_level": {"−1.5 to 0 eV": 0.36, "−0.3 to 0 eV": 0.083, "0 to 0.3 eV": 0.14, "0 to 1.5 eV": 0.32}, "shares_at_the_fermi_level_percent": {"Y 4d": 43, "Ge 4p": 35, "C 2p": 9, "Al 3p": 5, "Ge 4s": 1, "the rest": 7}, "states_at_the_fermi_level_per_eV_per_atom_of_its_element": {"Y 4d": 0.17, "Al 3p": 0.018, "Ge 4s": 0.004, "Ge 4p": 0.13, "C 2p": 0.071}}, "structure": {"cell": {"a": 4.122, "c": 14.9}, "sites": [["Y", "4e", 0, 0, 0.1606], ["Al", "4c", 0, 0.5, 0], ["Ge", "4e", 0, 0, 0.3684], ["C", "2a", 0, 0, 0]], "relaxed_in": "r²SCAN", "starting_structure": "a calculated one from the Alexandria database"}, "ground_state": {"method": "r²SCAN", "program": "our DFT code", "energy_above_hull_meV_per_atom": 46, "magnetic_order": "none"}, "notes_on_the_results": {"notes": ["Part of Al 3p lies far down, among the s bands, which pull its lower mark down to −12.0 eV, and can pull its centre too, which comes out at −6.19 eV, so neither is given as a value.", "Within 1.5 eV of the Fermi level the density of states, per eV and atom and averaged over about 0.1 eV, is highest (0.75) at −1.20 eV. It stays above half of that from −2.98 to −0.88 eV, which reaches beyond those 1.5 eV. Within 1.5 eV of the Fermi level it is lowest (0.082) at −0.10 eV."]}, "run_times": {"this_property": ["Our DFT code, r²SCAN single point with density of states (7 atoms, 9×9×9 k-mesh, 17×17×17 k-mesh for the density of states): 9 s on 16 vCPUs (AMD EPYC)."]}}